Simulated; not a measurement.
{"formula": "Nd2Zr2O7", "space_group": "Fd-3m", "property": "refractive index and optical absorption", "method": {"name": "r²SCAN by independent particles, moved to HSE06's gap, without excitons, local fields, phonons or spin–orbit coupling", "program": "our DFT code"}, "notes": ["The 4f electrons of Nd are held in the core, so every transition from or to them is missing, and the real crystal can absorb light below these onsets.", "The remaining notes are on the crystal's structure and ground state.", "Nd is calculated as trivalent, with its 4f electrons held in the core, so their moment and levels are left out. Its PAW file is pslibrary's, regenerated with an added f projector that was set by agreement with VASP.", "The gap in r²SCAN is usually too narrow, but the 4f levels that are left out, above all Pr's and Tb's, can really lie inside a wide gap, and make the real one narrower still."], "caution": "The crystal's structure or ground state is in some doubt; see the notes after the results.", "structure": {"origin_choice": 2, "cell": {"a": 10.709}, "sites": [["Nd", "16c", 0, 0, 0], ["Zr", "16d", 0.5, 0.5, 0.5], ["O", "8a", 0.125, 0.125, 0.125], ["O", "48f", 0.4157, 0.125, 0.125]], "relaxed_in": "r²SCAN", "starting_structure": "a measured one from the Crystallography Open Database"}, "values": {"refractive_index_at_long_wavelengths": 2.03, "electronic_permittivity": 4.11, "refractive_index_at_589_nm": 2.06, "abbe_number": 40, "onset_of_direct_absorption_at_1_per_μm_eV": 5.8, "onset_above_band_gap_eV": 0.68, "onset_of_direct_absorption_at_10_per_μm_eV": 6.39, "direct_absorption_at_589_nm_per_μm": 0, "efficiency_of_an_ideal_solar_cell_0.5_μm_thick_by_direct_absorption_percent": 0.0}, "ground_state": {"method": "r²SCAN", "program": "our DFT code", "energy_above_hull_meV_per_atom": 0, "magnetic_order_without_4f_moments": "none"}, "notes_on_the_results": {"notes": ["Every transition is moved up by 1.05 eV, which makes the least direct gap 5.17 eV, as in HSE06. The band gap in HSE06 is 5.12 eV, and without phonons nothing is absorbed between the two.", "The transition across r²SCAN's least direct gap, at Γ, is weak: its Kane energy 2|p|²/m is 0.09 eV, as a mean over polarisations. That is summed over the 3 transitions within about 0.03 eV of the lowest. The first transition at that point whose mean Kane energy is 1 eV or more lies 0.72 eV higher.", "Direct absorption that is under 1 per μm, but can still matter in a thick piece, begins at the least direct gap of 5.17 eV.", "Up to 12 eV, the mean ε₂, smoothed, has peaks of 7.2 at 7.6 eV, 7.2 at 9.3 eV and 5.6 at 11.6 eV.", "The onsets share the error of HSE06's gap. In our tests on crystals other than halides to which it gave 4 to 6 eV, HSE06 missed 14 measured band gaps by 0.4 eV on average, nearly always too narrow, and 28 edges of absorption by as much, either way.", "The remaining notes are on the crystal's structure and ground state.", "Learned potentials relaxed some other structures of this formula and put them higher, and DFT didn't calculate them, so one may still be lower."], "on_the_method": {"known_error": "We have no test with 4f electrons held in the core, and in our tests on 54 other crystals with direct gaps over 1.2 eV, it missed the refractive index measured below the gap by 3% on average."}}, "run_times": {"this_property": ["Our DFT code, HSE06 single point with band energies (22 atoms, 16 k-points, bands at 2 k-points): 25 s on 16 vCPUs (AMD EPYC).", "Our DFT code, r²SCAN single point with independent-particle optics, 2 runs (22 atoms, 4×4×4 k-mesh): 14 s (1 k-point for the optics, 79 empty bands) and 3.0 min (106 empty bands) on 4 vCPUs (AMD EPYC).", "Together these used 20 vCPU-minutes."]}}